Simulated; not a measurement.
{"formula": "Ta1.75Ru0.25O5", "space_group": "C2/c", "property": "random alloy", "of": {"alloy": "(Ta1-xRux)2O5", "x": 0.125}, "method": {"name": "r²SCAN on a special quasirandom cell of 56 atoms, at 0 K and without the entropy of mixing; the gap is HSE06's without spin–orbit coupling, from that cell's highest filled level to its lowest empty one", "program": "The DFT code, and icet 4.0 for the arrangement", "known_error": "In our one test on a magnet of a 4d or 5d metal HSE06's gap was about 2 eV wider than the measured one, and in 44 magnetic insulators of 3d metals it missed by 0.7 eV on average."}, "notes": ["The gap is that of one small arrangement, whose outermost levels may lie on a few atoms, so it can differ in a larger cell.", "In our tests two codes' mixing energies differed by up to 1.3 meV per atom, which here would be 0.04 eV in the interaction parameter.", "Without a U, r²SCAN's gap in a compound with moments on an open d shell can be several times too narrow, or missing.", "HSE06 can hold up the moments of an open d shell, and open a false gap in a compound that is really a metal, or make a real gap far too wide.", "r²SCAN can choose the wrong magnetic order for an end member, or give one to a crystal that really has none.", "Spin–orbit coupling is left out, though it is strong on Ru, and can change or remove the moments, and with them the order and any gap.", "The cell holds only 2 Ru atoms, so it is a rough stand-in for a random alloy.", "The distances are means over each shared site's 6 nearest atoms.", "The formation energy is relative to hcp Ru, bcc Ta and O₂ molecules."], "values": {"band_gap_eV": 2.58, "mixing_energy_meV_per_atom": 18.3, "interaction_parameter_eV_per_shared_site": 0.584, "formation_energy_eV_per_atom": -2.815, "net_spin_moment_μB_per_atom": 0.0, "mean_sizes_of_spin_moments_in_atomic_spheres_μB": {"Ru": 1.33}, "density_g_per_cm3": 8.45, "volume_Å3_per_atom": 11.84, "volume_above_vegards_law_percent": 0.4, "mean_nearest_neighbour_distances_Å": {"Ta–O": 2.0, "Ru–O": 1.96}}, "structure": {"cell": {"a": 12.779, "b": 4.852, "c": 5.503, "beta": 103.71}, "sites": [[{"Ta": 0.875, "Ru": 0.125}, "8f", 0.1404, 0.2468, 0.2689], ["O", "4e", 0, 0.1025, 0.25], ["O", "8f", 0.1097, 0.4436, 0.9749], ["O", "8f", 0.2047, 0.0716, 0.6278]], "relaxed_in": "r²SCAN", "starting_structure": "one between the relaxed Ta2O5 and Ru2O5, both begun in the structure of Ta2O5, which is a calculated one from the Open Quantum Materials Database"}, "ground_state": {"method": "r²SCAN", "program": "dft", "energy_above_hull_meV_per_atom": 18}, "notes_on_the_results": {"notes": ["The cell's spins were started in the antiferromagnetic order that was found for Ru2O5. No other start was tried, so a lower state may exist, and a real alloy's spins may be disordered. The mixing energy is taken from each end member's own lowest state, which for Ta2O5 has no moments.", "The structure is the supercell's average, in Ta2O5's symmetry, and the atoms lie up to 0.09 Å from its sites. A learned potential took the relaxation's first steps, and DFT finished it."]}, "run_times": {"this_property": ["r²SCAN single point, 3 runs (14 atoms): from 3 s (48 k-points) to 30 s (240 k-points) on 4 vCPUs (Intel Xeon), summing to 59 s.", "r²SCAN relaxation (14 atoms, 60 k-points, 6 steps): 5 s on 16 vCPUs (Intel Xeon).", "r²SCAN single point with band energies, 2 runs (14 atoms, 60 k-points): 5 s (bands at 39 k-points) and 8 s (bands at 134 k-points) on 16 vCPUs (Intel Xeon).", "r²SCAN single point with band energies (14 atoms, 60 k-points, bands at 17 k-points): 3 s on one H100 GPU.", "r²SCAN+SOC single point with band energies (14 atoms, 48 k-points, bands at 12 k-points): 3 s on one H100 GPU.", "The learned potential PET-MAD, first guess at the structure, which DFT may not use (14 atoms): 11 s on 4 vCPUs (AMD EPYC).", "r²SCAN single point, 6 runs (14 atoms): from 12 s (75 k-points, spin-polarised) to 35 s (120 k-points, spin-polarised, light settings) on 4 vCPUs, summing to 2.2 min.", "r²SCAN single point, 10 runs: from 4 s (14 atoms, 120 k-points, spin-polarised, light settings) to 5.3 min (56 atoms, 150 k-points, spin-polarised) on 16 vCPUs, summing to 9.9 min.", "r²SCAN relaxation, 5 runs: from 13 s (14 atoms, 288 k-points, 6 steps) to 4.7 min (56 atoms, 64 k-points, spin-polarised, 6 steps) on 16 vCPUs, summing to 8.8 min.", "r²SCAN single point with band energies, 4 runs (spin-polarised): from 41 s (14 atoms, 672 k-points, bands at 98 k-points) to 9.7 min (56 atoms, 150 k-points, bands at 89 k-points) on 16 vCPUs (Intel Xeon), summing to 21 min.", "The learned potential PET-OMat, relaxations of the shaken end members, with the choice of their supercell (56 atoms): 21 s on 4 vCPUs (AMD EPYC).", "icet and the learned potential PET-OMat, search for a special quasirandom structure, and its relaxation to start DFT from (56 atoms): 30 s on 4 vCPUs (AMD EPYC).", "HSE06 single point with band energies (56 atoms, 12 k-points, bands at 4 k-points, spin-polarised): 3.7 min on 32 vCPUs (Intel Xeon).", "Together these used 13 vCPU-hours and 5 s of an H100.", "Of these, the runs added for a random alloy's supercell (methods run: r²SCAN, a learned potential, HSE06) used 13 vCPU-hours and 3 s of an H100.", "A calculation may also rest on runs that weren't added for it.", "Its runs, timed or not, include those on its pure end members."]}}